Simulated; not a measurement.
{"step": "a step that breaks H264–H265 and forms O155–H265, Hf224–H264 and Hf228–H264, which the search gave in place of Hf–O + H₂ → Hf–H + H–O", "site": "one of the stack's own Hf–O bonds", "place": "1.4 Å into the amorphous HfO₂ from interface 1, the Ga face, (0001), of GaN under HfO₂", "stack": "HfO₂ on GaN(0001)", "model": "The clean cell has 263 atoms and is 11.5 × 11.5 Å in the plane. It repeats 13 Å of GaN and 10 Å of amorphous HfO₂, with no vacuum. The cell is a periodic stack of 13 Å of GaN(0001), at its own r²SCAN lattice in the plane, and 10 Å of amorphous HfO₂, of about 9.7 g/cm³. The channel's two faces have 14 Ga–O, 12 N–Hf, 3 N–H and 1 Ga–H bonds. The film has just enough oxygen to close every shell. The learned potentials NEP89 and PET-MAD melted the film and cooled it over about 110 ps, with restraints that kept the faces' chosen bonds, the layers and a small dipole, and kept it from crystallising. It was chosen from several such quenches for a clean gap and a weak field in the channel, in r²SCAN. r²SCAN made and undid 12 defects in it, to let it settle, and relaxed its atoms and its period. A real interface has many local structures, and this is only one model.", "method": "Plane-wave PAW DFT in our DFT code, with waves that fade out about a cutoff of 510 eV and end at 561, the one k-point (¼, ¼, ¼) and 0.01 eV of Gaussian smearing. A model of springs sketched routes for this step, with its possible partners and the sides from which they meet. PET-MAD and another learned potential followed those, and proposed 2 routes. The meta-GGA r²SCAN took a single point at each one's top, and relaxed the ends of each, with all atoms free in a fixed lattice. It ran a climbing-image nudged elastic band of five inner images on 1 of them. The screened hybrid HSE06 then relaxed that route's ends and band again. The values in the double range-separated hybrid HISS are single points on HSE06's structures. The values in r²SCAN+rVV10 and the GGA RPBE are single points on r²SCAN's structures. The periodic images of each stage's fitted dipole are removed by this study's own model of layered dielectrics. Every functional's start, top and end were solved with a search for lower electronic states. This is one step at one site of one model, and another mechanism can be lower. The energies have no vibrations, tunnelling or temperature.", "known_errors": "Against 10 measured activation energies of H₂'s reaction with dangling bonds and of the H's loss, with zero-point terms, HSE06 was 0.35 eV off on average (16% of their size). That missed our marks, but beat predicting no change between like cases. The others' mean misses were: HISS 0.36 eV (17%), r²SCAN 0.39 eV (18%). At the Si and Ge of a channel, its barriers counted from H₂ in the gas were on average 0.33 eV too low (21%), and its energies to free an H atom 0.48 eV too high (18%). Some of the measured barriers count from H₂ dissolved in the oxide, which could move that first error by 0.1 eV (6%) either way. Those are all in Si, SiGe, SiC or SiO₂, and no other material's, passivant's or step's energy was checked. In 162 cases drawn at random, a wider search from another seed found a top over 0.1 eV lower in r²SCAN for 11, by up to 1.05 eV (65% of its barrier). In 124 cases, VASP's r²SCAN barrier on the same structures differed by 0.01 eV on average (0.9%).", "notes": ["The path was begun for the named step, so a more direct one between these ends can be much lower.", "In HSE06 and r²SCAN the step between the relaxed ends differs from its name, as O155–H265 also forms and O156–H265 is parted at both ends.", "In HSE06 and r²SCAN no part of the molecule ends on the bond's own O156.", "The two paths differ in whether Hf224–H264 changes, so some of the functionals' spread may come from that."], "conventions": "The reaction energy is the end's less the start's. Each is this route's own local minimum, with the reactants or the products side by side, and their lowest form can lie well under it. Atoms keep their numbers in the clean stack, but for added ones and the site's own H, which follow those, and z runs across the layers. Each near atom is given in one periodic image, so a bond may cross the cell's edge. An IAO charge is an atom's charge in our DFT code's intrinsic atomic orbitals.", "bonds_in_HSE06": {"broken": ["H264–H265"], "formed": ["O155–H265", "Hf224–H264", "Hf228–H264"]}, "barrier_eV": {"HSE06": 0.93, "HISS": 1.02, "r²SCAN": 0.96, "r²SCAN+rVV10": 0.96, "RPBE": 0.95}, "reverse_barrier_eV": {"HSE06": 1.06, "HISS": 1.09, "r²SCAN": 0.98, "r²SCAN+rVV10": 0.99, "RPBE": 1.0}, "reaction_energy_eV": {"HSE06": -0.13, "HISS": -0.07, "r²SCAN": -0.02, "r²SCAN+rVV10": -0.03, "RPBE": -0.06}, "eV over the neutral site alone and H₂ in the gas": {"start": {"HSE06": 1.27, "HISS": 1.25, "r²SCAN": 1.18, "r²SCAN+rVV10": 1.04, "RPBE": 1.59}, "top": {"HSE06": 2.2, "HISS": 2.26, "r²SCAN": 2.14, "r²SCAN+rVV10": 2.0, "RPBE": 2.54}, "end": {"HSE06": 1.14, "HISS": 1.17, "r²SCAN": 1.16, "r²SCAN+rVV10": 1.01, "RPBE": 1.54}}, "agreement_of_the_functionals": {"spread_of_the_barrier": "0.09 eV, or 10% of HSE06's barrier", "all_give_the_reaction_energy_one_sign": true}, "paths": {"HSE06": {"distance_along_it_angstrom": [0.0, 0.68, 1.45, 2.1, 2.89, 3.47, 4.24], "uncorrected_energy_eV": [0.0, 0.02, 0.21, 0.93, 0.17, -0.12, -0.13], "lengths_angstrom": {"O155–H265": [1.65, 1.66, 1.95, 2.06, 1.58, 1.01, 1.0], "O156–Hf228": [2.19, 2.19, 2.28, 2.35, 2.31, 2.24, 2.23], "O156–H265": [2.46, 2.41, 1.85, 1.17, 1.02, 1.54, 1.61], "Hf224–H264": [2.5, 2.54, 2.66, 2.6, 2.22, 2.15, 2.16], "Hf228–H264": [2.49, 2.42, 2.21, 2.03, 2.03, 2.1, 2.13], "H264–H265": [0.76, 0.76, 0.75, 1.1, 2.0, 2.11, 2.04]}}, "r²SCAN": {"distance_along_it_angstrom": [0.0, 0.79, 1.49, 2.28, 3.1, 3.69, 4.53], "uncorrected_energy_eV": [0.0, 0.02, 0.16, 0.96, 0.23, -0.02, -0.02], "lengths_angstrom": {"O155–H265": [1.65, 1.66, 1.89, 2.05, 1.53, 1.01, 1.0], "O156–H265": [2.47, 2.44, 1.97, 1.16, 1.03, 1.58, 1.6], "Hf228–H264": [2.51, 2.46, 2.25, 2.04, 2.04, 2.11, 2.13], "H264–H265": [0.76, 0.76, 0.75, 1.12, 2.05, 2.06, 2.04]}}}, "hydrogen's_vibrations_in_r²SCAN": {"moving_atoms_with_all_others_held": ["H264", "H265"], "harmonic_modes_per_cm": {"start": [555, 768, 792, 850, 961, 3901], "top": ["1080i", 988, 1116, 1321, 1433, 1601], "end": [748, 1040, 1152, 1209, 1264, 2875], "H₂ in the gas": [4437]}, "zero_point_energy_to_add_eV": {"barrier": {"H": -0.085, "D": -0.06}, "top_over_H₂_in_the_gas": {"H": 0.13, "D": 0.09}, "reverse_barrier": {"H": -0.113, "D": -0.08}, "reaction_energy": {"H": 0.029, "D": 0.02}}}, "rates": {"about": "Estimates as (kT/h) exp(−barrier/kT), with any zero-point term above, and with no entropy or tunnelling. They are for atoms that already lie as at that end, so the supply of a reactant isn't in them. A barrier under 0.15 eV has none, nor has a path with no top between its ends, or an end that is held or that lies over a dip. The isotope ratio is from the harmonic partition functions of the modes above. An error of 0.1 eV is a factor of 18 at 125 °C, and of 6 at 400 °C.", "forward at 125 °C": {"log10_per_second": {"HSE06": 2.2, "HISS": 1.1, "r²SCAN": 1.8, "r²SCAN+rVV10": 1.8, "RPBE": 2.0}, "spread_in_decades": 1.1, "rate_over_that_with_D_for_every_moving_H": 2.7}, "forward at 400 °C": {"log10_per_second": {"HSE06": 6.8, "HISS": 6.1, "r²SCAN": 6.6, "r²SCAN+rVV10": 6.6, "RPBE": 6.7}, "spread_in_decades": 0.7, "rate_over_that_with_D_for_every_moving_H": 2.2}, "reverse at 125 °C": {"log10_per_second": {"HSE06": 0.9, "HISS": 0.6, "r²SCAN": 1.9, "r²SCAN+rVV10": 1.8, "RPBE": 1.7}, "spread_in_decades": 1.3, "rate_over_that_with_D_for_every_moving_H": 2.9}, "reverse at 400 °C": {"log10_per_second": {"HSE06": 6.1, "HISS": 5.8, "r²SCAN": 6.7, "r²SCAN+rVV10": 6.6, "RPBE": 6.5}, "spread_in_decades": 0.9, "rate_over_that_with_D_for_every_moving_H": 2.0}}, "electrons_in_HSE06": {"gap of GaN, eV": 3.21, "start": {"iao_charges": {"H264": -0.11, "H265": 0.13, "O156": -0.75, "Hf228": 1.56}}, "top": {"iao_charges": {"H264": -0.25, "H265": 0.31, "O156": -0.71, "Hf228": 1.45}, "localised orbitals over the valence edge of GaN": [{"eV": -0.04, "spin": "both", "filling": 1.0, "largest_shares": {"H264": 0.26, "O160": 0.09, "O155": 0.08, "O156": 0.07}}]}, "end": {"iao_charges": {"H264": -0.28, "H265": 0.38, "O156": -0.76, "Hf228": 1.5}, "localised orbitals over the valence edge of GaN": [{"eV": -0.08, "spin": "both", "filling": 1.0, "largest_shares": {"H264": 0.3, "O229": 0.11, "O193": 0.11, "O160": 0.11}}]}}, "ends_in_HSE06": {"start": [{"atom": "H264", "bonds_angstrom": {"H265": 0.763, "Hf236": 2.349}, "bond_angles_degrees": [127.8]}, {"atom": "H265", "bonds_angstrom": {"H264": 0.763}}, {"atom": "O156", "bonds_angstrom": {"Ga141": 1.877, "Hf222": 2.028, "Hf228": 2.189}, "bond_angles_degrees": [99.3, 122.3, 124.6]}, {"atom": "Hf228", "bonds_angstrom": {"O193": 2.035, "O211": 2.036, "O161": 2.096, "O160": 2.149, "O232": 2.171, "O156": 2.189, "O247": 2.823}}], "end": [{"atom": "H264", "bonds_angstrom": {"Hf228": 2.128, "Hf224": 2.161, "Hf236": 2.194}, "bond_angles_degrees": [98.6, 110.0, 113.1]}, {"atom": "H265", "bonds_angstrom": {"O155": 0.997}}, {"atom": "O156", "bonds_angstrom": {"Ga141": 1.914, "Hf222": 2.069, "Hf228": 2.229}, "bond_angles_degrees": [97.9, 119.4, 125.0]}, {"atom": "Hf228", "bonds_angstrom": {"O193": 2.032, "O211": 2.092, "H264": 2.128, "O160": 2.137, "O161": 2.187, "O156": 2.229, "O232": 2.242, "O247": 2.537}}]}, "near_atoms_in_HSE06_angstrom": {"start": {"H265": [0.54, -0.93, 0.42], "H264": [0.87, -0.57, 1.0], "O156": [-0.67, 1.02, -0.46], "O155": [-0.27, -1.98, -0.57], "Hf228": [0.96, 1.9, 0.7], "O160": [2.13, 0.59, -0.53], "O218": [-1.52, -0.66, 2.03], "Hf222": [-2.16, 1.14, 0.91], "Ga141": [-0.97, 1.33, -2.29], "O193": [0.55, 0.96, 2.46], "Ga140": [-0.13, -1.71, -2.34], "Hf238": [-1.62, -2.38, 0.76], "N127": [0.32, 0.07, -2.96], "O211": [-0.78, 2.82, 1.21], "O152": [-3.01, -0.8, -0.4], "Hf224": [3.32, -0.71, 0.52], "Hf236": [0.56, -0.95, 3.3], "O195": [0.1, -2.78, 2.09], "O229": [2.41, -1.47, 2.29], "O161": [0.92, 3.67, -0.42], "O247": [3.42, 0.92, 1.67], "O159": [2.73, -2.54, -0.28], "O153": [-3.44, 2.07, -0.48], "O232": [1.95, 3.14, 2.18]}, "top, those over 0.1 Å from the start": {"H265": [0.0, 0.0, 0.0], "H264": [0.71, -0.27, 0.79], "O156": [-0.67, 0.83, -0.47], "Hf228": [1.04, 1.73, 0.85], "O160": [2.21, 0.63, -0.62], "O193": [0.46, 0.98, 2.66], "O211": [-0.77, 2.68, 1.19], "O161": [0.95, 3.53, -0.39], "O247": [3.21, 0.95, 1.64]}, "end, those over 0.1 Å from the start": {"H265": [-0.27, -0.67, -0.41], "H264": [1.07, -0.41, 1.1], "O156": [-0.67, 0.89, -0.44], "O155": [-0.28, -1.65, -0.57], "Hf228": [0.99, 1.7, 0.81], "O193": [0.42, 1.04, 2.65], "Hf224": [3.14, -0.73, 0.58], "Hf236": [0.62, -0.91, 3.19], "O229": [2.49, -1.55, 2.43], "O161": [0.94, 3.52, -0.39], "O247": [3.25, 0.95, 1.68]}}, "run_times": ["r²SCAN relaxation in our DFT code (263 atoms): 176 s on 16 vCPUs (AMD EPYC).", "r²SCAN single point with a search for lower states in our DFT code, 4 runs (263 to 265 atoms): 168 to 330 s each on 32 vCPUs (AMD EPYC, Intel Xeon).", "sketches of the reaction's routes from a model of springs: 4 s on 2 vCPUs (AMD EPYC).", "searches for saddles and their ends with a learned potential, and not DFT (265 atoms): 31 s on one shared H100.", "r²SCAN single point in our DFT code, 2 runs (265 atoms): 75 to 76 s each on 16 vCPUs (AMD EPYC, Intel Xeon).", "r²SCAN relaxation of a reaction's end in our DFT code, 4 runs (265 atoms): 256 to 339 s each on 16 vCPUs (AMD EPYC, Intel Xeon, Intel Xeon Platinum 8488C).", "search of the reaction's routes with the learned potential PET-MAD (265 atoms): 897 s on 16 vCPUs (AMD EPYC).", "r²SCAN elastic band in our DFT code (265 atoms): 794 s on 32 vCPUs (AMD EPYC).", "HSE06 relaxation in our DFT code (263 atoms): 33 s on one H200.", "HSE06 single point with a search for lower states in our DFT code (263 atoms): 1,140 s on 32 vCPUs (AMD EPYC).", "HSE06 relaxation of a reaction's end in our DFT code, 2 runs (265 atoms): 481 to 509 s each on 32 vCPUs (AMD EPYC).", "HSE06 elastic band in our DFT code (265 atoms): 150 s on one H100.", "HSE06 single point with a search for lower states in our DFT code, 3 runs (265 atoms): 60 s each on one H100.", "HISS single point with a search for lower states in our DFT code, 3 runs (265 atoms): 78 to 79 s each on one H100.", "HISS single point with a search for lower states in our DFT code (263 atoms): 1,463 s on 32 vCPUs (AMD EPYC).", "RPBE single point with a search for lower states in our DFT code, 3 runs (265 atoms): 83 to 126 s each on 32 vCPUs (AMD EPYC).", "RPBE single point with a search for lower states in our DFT code (263 atoms): 13 s on one H100.", "r²SCAN+rVV10 single point with a search for lower states in our DFT code, 3 runs (265 atoms): 118 to 293 s each on 32 vCPUs (AMD EPYC, Intel Xeon).", "r²SCAN+rVV10 single point with a search for lower states in our DFT code (263 atoms): 14 s on one H100.", "r²SCAN displacements of hydrogen in our DFT code, 3 runs (265 atoms): 550 to 1,731 s each on 16 vCPUs (AMD EPYC, AMD EPYC 9755, Intel Xeon)."]}